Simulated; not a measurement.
{"formula": "La2ZrIrAs2O2", "space_group": "P-4m2", "property": "relaxed structure and formation energy", "method": {"name": "r²SCAN", "program": "dft", "known_error": "On compounds other than oxides and halides in our tests, it missed measured formation enthalpies by 0.06 eV per atom and volumes by 1.6% on average. Its competing phases and elements may have used any of our builds. Put on one zero, their energies agreed within 0.13 meV per atom in nine of ten, but about one magnetic run in fifty ended in another state."}, "notes": ["A learned potential took the relaxation's first steps, and DFT finished it. No distortion of lower symmetry was looked for, except any that an order of spins or orbitals brings, so the crystal may be unstable against one.", "The values with spin–orbit coupling rest on a further run, with no atom moved. All the others leave it out.", "The hull is built from a list of measured and predicted phases of these elements, in the same method. Most of those were relaxed by a learned potential and then loosely by DFT, which in a few left the potential's cell as it was.", "In our tests the cohesive energies of 22 transition metals missed by 0.4 eV per atom on average, and a compound carries its elements' errors in proportion.", "The states at the Fermi level are averaged over about 0.1 eV.", "A label such as O1 counts that element's sites, in the structure's order.", "Our list of phases has no other structure of this formula, so none was compared."], "values": {"formation_energy_eV_per_atom": -2.251, "energy_above_hull_meV_per_atom": 108, "cohesive_energy_eV_per_atom": 6.26, "band_gap_eV": 0.0, "states_at_fermi_level_per_eV_per_atom": 0.19, "unenhanced_sommerfeld_coefficient_mJ_per_K2_per_mol_of_atoms": 0.44, "density_g_per_cm3": 7.89, "volume_Å3_per_atom": 19.54, "magnetic_order": "none", "formation_energy_with_spin_orbit_eV_per_atom": -2.251, "band_gap_with_spin_orbit_eV": 0.0, "states_at_fermi_level_with_spin_orbit_per_eV_per_atom": 0.19, "dimensions_of_bonding": 3, "is_polar": false, "nearest_neighbours_Å": {"La–O": 2.38, "Ir–As": 2.64, "Zr–As": 2.64}, "neighbours": {"La": "4 O at 2.38 Å and 4 As at 3.40 Å", "Zr": "4 As at 2.64 Å and 4 Ir at 2.90 Å [ZrAs₄ tetrahedron, angles 102 to 113°]", "Ir": "4 As at 2.64 Å and 4 Zr at 2.90 Å [IrAs₄ tetrahedron, angles 102 to 113°]", "As": "2 Zr at 2.64 Å, 2 Ir at 2.64 Å and 4 La at 3.40 Å", "O1": "4 La at 2.38 Å", "O2": "4 La at 2.38 Å"}, "shortest_distances_of_other_pairs_Å": {"La–La": 3.78, "La–Zr": 4.0, "La–Ir": 4.0}, "lowest_mixture_of_other_formulas": [{"formula": "LaAs", "space_group": "Fm-3m", "share_of_atoms": 0.409, "formation_energy_eV_per_atom": -1.838, "structure_is_from": "the Materials Project"}, {"formula": "La2Zr2O7", "space_group": "Fd-3m", "share_of_atoms": 0.25, "formation_energy_eV_per_atom": -3.801, "structure_is_from": "the Materials Project"}, {"formula": "ZrIr3", "space_group": "Pm-3m", "share_of_atoms": 0.136, "formation_energy_eV_per_atom": -0.802, "structure_is_from": "the Materials Project"}, {"formula": "ZrO2", "space_group": "P2_1/c", "share_of_atoms": 0.136, "formation_energy_eV_per_atom": -3.742, "structure_is_from": "the Materials Project"}, {"formula": "IrAs2", "space_group": "P2_1/c", "share_of_atoms": 0.068, "formation_energy_eV_per_atom": -0.555, "structure_is_from": "the Materials Project"}], "energy_above_that_mixture_meV_per_atom": 108}, "structure": {"cell": {"a": 4.106, "c": 9.276}, "sites": [["La", "2g", 0, 0.5, 0.3696], ["Zr", "1a", 0, 0, 0], ["Ir", "1b", 0.5, 0.5, 0], ["As", "2g", 0, 0.5, 0.8218], ["O", "1c", 0.5, 0.5, 0.5], ["O", "1d", 0, 0, 0.5]], "relaxed_in": "r²SCAN", "before_relaxation": {"source": "a calculated one from the Open Quantum Materials Database", "space_group": "P-4m2", "cell": {"a": 4.121, "c": 9.163}, "sites": [["La", "2g", 0, 0.5, 0.369], ["Zr", "1a", 0, 0, 0], ["Ir", "1b", 0.5, 0.5, 0], ["As", "2g", 0, 0.5, 0.8188], ["O", "1c", 0.5, 0.5, 0.5], ["O", "1d", 0, 0, 0.5]]}}, "notes_on_the_results": {"notes": ["Through its 4 As and 4 O, La shares faces with 4 La, edges with 4 La, 2 Zr and 2 Ir, and corners with 4 La, 4 Zr and 4 Ir. Through its 4 As, Zr shares edges with 4 La and 4 Ir, and corners with 8 La and 4 Zr (Zr–As–Zr 102°). Through its 4 As, Ir shares edges with 4 La and 4 Zr, and corners with 8 La and 4 Ir (Ir–As–Ir 102°).", "The formation energy is relative to double hcp La, ω-Zr (lower in r²SCAN than its usual form), fcc Ir, black As (not its usual form) and O₂ molecules.", "No lower state came from starting with parallel or opposed spins."]}, "run_times": {"relaxation_and_ground_state": ["The learned potential PET-MAD, first guess at the structure, which DFT may not use (8 atoms): 18 s on 4 vCPUs (AMD EPYC).", "r²SCAN single point, 12 runs: from 14 s (8 atoms, 196 k-points, light settings) to 64 s (16 atoms, 98 k-points, spin-polarised, light settings) on 4 vCPUs (Intel Xeon), summing to 6.0 min.", "r²SCAN single point (16 atoms, 128 k-points, spin-polarised, light settings): 11 s on 16 vCPUs (AMD EPYC).", "r²SCAN relaxation (8 atoms, 294 k-points, 6 steps): 53 s on 4 vCPUs (Intel Xeon).", "r²SCAN single point with band energies (8 atoms, 294 k-points, bands at 148 k-points): 39 s on 4 vCPUs (Intel Xeon).", "r²SCAN single point with density of states (8 atoms, 128 k-points, 1,024-point k-mesh for the density of states): 25 s on 4 vCPUs (Intel Xeon).", "r²SCAN+SOC single point with density of states (8 atoms, 128 k-points, 1,024-point k-mesh for the density of states): 28 s on 16 vCPUs (Intel Xeon).", "Together these used 43 vCPU-minutes."]}}